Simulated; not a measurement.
{"film": "amorphous In–Zn oxide (In:Zn = 5:1)", "defect": "an oxygen vacancy", "method": "Plane-wave PAW DFT in VASP 6.6.1, with the potentials In_d, Ga_d_GW, Zn, O and H, at 450 eV, in a periodic amorphous cell of about 72 metal atoms, made self-consistent at the one k-point (¼, ¼, ¼). Each run begins with a rough one in PBEsol, which in a charged cell gives a BRMIX warning, as it starts from neutral atoms. Every run is a single point at a structure that r²SCAN relaxed in our DFT code, in a cell that a learned potential had quenched. A defect's structure is a minimum from a search about one site. It needn't be the lowest there, nor its charge the stable one. The cell has one defect for about 100 O, and a uniform background cancels any charge. Its O are matched to the perfect film's by the least movement, which also names any vacant site, and a distance from the defect is from the nearest of that site and its H. r²SCAN and LAK are meta-GGAs, and HSE06 is a screened hybrid. A shift is a core electron's binding energy, as XPS sees it, less its element's mean in the perfect cell. An initial-state shift has no hole, and is that of the depth of r²SCAN's 1s level, for the metals too. A shift with the hole comes from the cost in total energy of taking an electron from one atom's O 1s, In 3d, Ga 2p or Zn 2p shell and out of the cell, while the valence electrons relax, without spin, and the atoms and the other core electrons are held. That cost less the 1s level's depth is set against its mean over eight O, or two atoms of that metal, drawn at random from the perfect cell, and the difference is added to the initial-state shift. A defect's cell is aligned with the perfect one on the levels of the half of the atoms that lie furthest from the defect. The atoms described are any hydroxyl's O, the nearest metal to any H on metal and, where electrons are trapped, the nearby metal or pair of metals whose spheres gain most s electrons in r²SCAN. Beside an H, those must also match the metals that hold the electrons in our DFT code. If that leaves no O or no metal, the most changed one is added, which is that within 4 Å whose 1s level the defect moves most, up or down. In, Ga and Zn count as bonded to O within 2.65, 2.35 and 2.5 Å, and to H within 2.45, 2.2 and 2.25, and H to O within 1.3.", "film's_making": "The film is modelled by 7 cubic, periodic and stoichiometric cells of 174 atoms, with no surface and no hydrogen of their own. A learned potential cooled each from a melt, at 30 K/ps from 1,900 to 700 K, at no pressure. Most compositions were cooled more slowly, but those like this one then tend to crystallise. 1 more of this film's cells was dropped for beginning to crystallise. r²SCAN relaxed the cells to zero pressure, though a cube keeps a shear stress of about 1 GPa, and aged them: it put a vacancy (neutral, and +2) or a proton at each O, or a hydride beside each metal atom, relaxed, undid that and relaxed again, and kept any form that was over 0.04 eV lower with no O–O or metal–metal bond. A wider search can still find lower ones. A sputtered or ALD film isn't made so, and its structure may differ.", "known_errors": "An initial-state shift can have the wrong sign beside a defect: in our first 450 or so defects, r²SCAN's hole added 0.4 to 1.0 eV at a hydroxyl, and took 0.3 to 1.0 eV from a metal with trapped electrons, 0.2 ± 0.1 from a hydride's metal and 0.1 ± 0.2 from an O beside a vacancy. Beside a charged defect that was alone, with no free carriers, the shifts would be roughly 0.2 eV higher for each positive charge and lower for each negative one, which can be 100% of them, and that isn't added. The few drawn atoms leave the zero of the shifts with a hole unsure by about 0.04 eV, or 8% of a shift of 0.5 eV. In five defects' cells, a cutoff of 600 eV or four k-points moved r²SCAN's shifts by at most 0.01 eV, or 2% of their mean size. Between gases, such shifts were within about 5% of those of PySCF with all electrons, though each metal had only two or three gases. No larger cell was tried, and no second code has repeated a film.", "lab_check": "Against hydroxyls' measured O 1s shifts in eight crystalline hydroxides and oxyhydroxides, r²SCAN's were 14% (0.16 eV) off on average, mostly too small, which passes our bar of 25%. LAK's and HSE06's were 12% off. In amorphous InGaZnO₄, ZnGa₂O₄ and ZnAl₂O₄, seven separations of O 1s from a metal's line, less the same in that metal's own oxide, were 92% (0.23 eV) off in r²SCAN, which misses that bar, though the sources themselves scatter by 0.1 to 0.3 eV. The shifts of metal–metal bonds in GaSe and InSe had the right sign and were 33% too small, but are too few for a test. No shift at a vacancy or a hydride was checked.", "series": "XPS shifts: oxygen vacancies in amorphous In–Zn oxide (In:Zn = 5:1)", "cell": {"name": "cell 4, site 150", "atoms_with_no_defect": "In60 Zn12 O102", "side_Å": 13.25, "film's_density_g/cm³": 6.63}, "charge": "+2", "metals_about_the_vacant_site_in_the_perfect_film": "In3", "atoms_within_4_Å_of_the_defect_or_described_below,_by_their_numbers_in_this_cell,_xyz_in_Å": "the vacant site: 0.00 0.00 0.00; In 42: 1.55 -0.24 1.64; In 1: -2.20 -1.04 -0.65; O 111: -1.33 0.33 -2.18; O 166: -2.80 0.78 0.31; O 75: 1.72 -2.25 1.06; O 119: -1.08 -2.87 0.07; O 129: 1.31 1.74 2.27; O 154: 0.81 3.07 -0.15; In 51: 0.45 -0.23 -3.14; O 130: -0.02 -0.61 3.12; O 80: 3.12 0.65 0.47; O 168: 0.82 -2.14 -2.27; O 161: 1.96 1.02 -2.66; In 19: 0.90 -3.45 -0.51; In 2: -2.75 1.95 -1.46; Zn 65: -0.60 3.64 0.91; In 23: -0.29 1.46 3.60; O 149: -3.31 -1.90 0.90; In 27: 2.63 2.83 0.96", "about_this_form": ["A wider search in r²SCAN has since found a lower form at this site and charge.", "The film doesn't go back once this defect is undone, so its changes include a lasting rearrangement."], "atoms": [{"line": "O 1s of atom 130", "is": "the most changed O within 4 Å", "neighbours_(and_how_many_O_each_metal_has)": "In at 2.10 Å (5 O), In at 2.14 Å (5 O), In at 2.19 Å (5 O)", "from_the_defect_Å": 3.18, "in_the_perfect_film": "In at 2.19 Å (5 O), In at 2.22 Å (5 O), In at 2.23 Å (5 O), In at 2.44 Å (6 O)", "moved_from_there_Å": 0.56, "initial-state_shift_in_r²SCAN_eV": 0.04, "of_which_the_change_from_the_perfect_film_eV": -0.5, "shift_with_the_hole_eV": {"r²SCAN": -0.02, "LAK": 0.01, "HSE06": -0.02}}, {"line": "In 3d of atom 1", "is": "the most changed metal within 4 Å", "neighbours": "O at 2.09, 2.15, 2.21, 2.24, 2.26 and 2.45 Å; nearest metal In at 3.15 Å", "from_the_defect_Å": 2.52, "in_the_perfect_film": "O at 2.04, 2.05, 2.15, 2.17 and 2.23 Å; nearest metal Zn at 3.03 Å", "moved_from_there_Å": 1.63, "initial-state_shift_in_r²SCAN_eV": 0.38, "of_which_the_change_from_the_perfect_film_eV": 0.53, "shift_with_the_hole_eV": {"r²SCAN": 0.29, "LAK": 0.31, "HSE06": 0.32}}], "other_atoms_within_4_Å": {"columns": "the atom (and its neighbours), its distance from the defect in Å, its initial-state shift in r²SCAN, and the change in that from the perfect film, in eV", "rows": ["In 42 (5 O, was 6 O) 2.26 0.10 0.47", "O 111 (In4) 2.58 0.55 0.06", "O 166 (In3, was In4) 2.92 -0.15 -0.29", "O 75 (In3Zn) 3.02 0.33 0.21", "O 119 (In3Zn) 3.07 0.12 0.37", "O 129 (In3) 3.15 -0.51 0.24", "O 154 (In2Zn) 3.18 -0.52 -0.06", "In 51 (5 O, was 4 O) 3.18 0.32 0.13", "O 80 (In4) 3.22 -0.21 0.01", "O 168 (In3Zn) 3.23 0.62 -0.26", "O 161 (In3) 3.46 -0.46 -0.34", "In 19 (6 O) 3.60 -0.17 0.06", "In 2 (6 O) 3.67 0.24 -0.03", "Zn 65 (4 O) 3.80 -0.33 -0.04", "In 23 (5 O) 3.89 -0.12 -0.10", "O 149 (In3Zn) 3.92 -0.44 0.24", "In 27 (6 O) 3.98 -0.40 -0.07"]}, "initial-state_shifts_in_r²SCAN_of_the_cell's_101_O": {"mean_change_from_the_perfect_film_of_the_11_within_4_Å_eV": -0.03, "greatest_eV": {"here": 0.62, "at_the_same_sites_in_the_perfect_film": 0.88}, "number_over_+0.8_eV": {"here": 0, "at_the_same_sites_in_the_perfect_film": 1}}, "rough_addition_to_the_shifts_beside_the_defect_if_it_were_alone,_with_no_background_or_free_carriers,_as_a_point_charge_in_the_film's_calculated_static_permittivity_eV": 0.33, "mean_seconds_for_one_hole_on_16_vCPUs,_with_the_last_two_starting_from_r²SCAN's_orbitals": {"the start in PBEsol": 190, "r²SCAN": 244, "LAK": 402, "HSE06": 2047}, "run_times": ["r²SCAN ground state, with core levels and field gradients, in VASP, 2 runs (173 to 174 atoms): 553 to 573 s each on 16 vCPUs (AMD EPYC, Intel Xeon).", "single points with a core hole in r²SCAN, then LAK, then HSE06, in VASP, 2 runs (173 atoms): 2,414 to 3,357 s each on 16 vCPUs (AMD EPYC, Intel Xeon).", "LAK ground state, with core levels and field gradients, in VASP (173 atoms): 647 s on 16 vCPUs (Intel Xeon).", "HSE06 ground state, with core levels and field gradients, in VASP (173 atoms): 3,659 s on 16 vCPUs (AMD EPYC)."]}